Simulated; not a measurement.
{"formula": "CaZr(AsO4)2", "space_group": "I-4m2", "property": "surface energy and band edges", "of": {"face": "(1 0 0)", "termination": "O, with O at 0.10 Å and CaZrAs2O4 at 1.33 Å beneath it as cut"}, "method": {"name": "r²SCAN on a slab, with HSE06 for the band edges that are marked so", "program": "dft", "known_error": "In our tests on ten faces, ionisation energies were on average 0.4 eV off in HSE06 and 0.8 in r²SCAN, and up to 1.1 and 1.7 too low (MgO), and seven faces' affinities 0.3 and 0.4 eV off on average, and up to 0.9 and 1.2; the surface energy is untested."}, "notes": ["The band edges are the crystal's own, and leave out the face's states in the gap.", "The cut breaks 4.7 Ca–O (2.28 Å) and 4.7 Zr–O (2.20 Å) bonds per nm², for the two new faces together.", "The slab is bare and stoichiometric. A learned potential (PET-OMat) chose its cut and starting positions, from which r²SCAN relaxed it, with its middle held. A reconstruction may have been missed.", "The remaining notes are on the crystal's structure and ground state.", "The gap in r²SCAN is typically 20 to 30% too narrow, by our tests."], "structure": {"cell": {"a": 6.945, "c": 6.153}, "sites": [["Ca", "2a", 0, 0, 0], ["Zr", "2c", 0, 0.5, 0.25], ["As", "2b", 0, 0, 0.5], ["As", "2d", 0, 0.5, 0.75], ["O", "8i", 0.1916, 0, 0.6693], ["O", "8i", 0.3234, 0, 0.0622]], "relaxed_in": "r²SCAN", "starting_structure": "a calculated one, made by putting other elements into a structure from the Materials Project or the Crystallography Open Database and relaxing it with the learned potential PET-OMat", "slab": {"atoms": 60, "thickness_A": 17.4, "surface_cell": {"a": 6.15, "b": 6.95, "gamma": 90.0}}}, "values": {"surface_energy_J_per_m2": 0.61, "ionisation_energy_eV": 8.18, "electron_affinity_eV": 3.7, "ionisation_energy_hse06_eV": 9.05, "electron_affinity_hse06_eV": 3.31, "gap_at_face_eV": 3.85, "filled_surface_states_above_valence_top_eV": 0.42, "empty_surface_states_below_conduction_bottom_eV": 0.21, "tensile_surface_stress_averaged_over_directions_N_per_m": 1.6, "outer_atoms_move_out_from_slab_middle_A": {"O": -0.1}}, "ground_state": {"method": "r²SCAN", "program": "dft", "energy_above_hull_meV_per_atom": 9, "magnetic_order": "none"}, "run_times": {"this_property": ["The learned potential PET-OMat, first guess at the structure, which DFT may not use (12 atoms): 6 s on 4 vCPUs (AMD EPYC).", "The learned potential PET-OMat, screening and relaxations of candidate slabs, 4 runs (at most 128 atoms): from 3.9 min (1 face) to 13 min (13 faces) on 16 vCPUs (AMD EPYC), summing to 28 min.", "r²SCAN relaxation in a fixed cell (36 atoms, 9 k-points, cell with vacuum, 5 steps): 54 s on 4 vCPUs (Intel Xeon Platinum 8488C).", "r²SCAN single point, 2 runs: 10 s (12 atoms, 84 k-points) and 3.1 min (36 atoms, 12 k-points, cell with vacuum) on 4 vCPUs (AMD EPYC).", "r²SCAN relaxation in a fixed cell, 5 runs (cell with vacuum): from 22 s (60 atoms, 9 k-points, 5 steps) to 71 s (144 atoms, 4 k-points, 6 steps) on 16 vCPUs (AMD EPYC), summing to 3.8 min.", "r²SCAN single point, 9 runs: from 21 s (60 atoms, 12 k-points, cell with vacuum) to 5.3 min (96 atoms, 45 k-points, cell with vacuum) on 16 vCPUs (AMD EPYC), summing to 11 min.", "r²SCAN single point, 5 runs: from 14 s (12 atoms, 88 k-points) to 37 s (48 atoms, 6 k-points, cell with vacuum) on 4 vCPUs (AMD EPYC), summing to 1.9 min.", "r²SCAN single point with band energies, 3 runs (cell with vacuum): from 55 s (60 atoms, 12 k-points, bands at 16 k-points) to 2.9 min (144 atoms, 6 k-points, bands at 12 k-points) on 16 vCPUs (AMD EPYC), summing to 4.8 min.", "r²SCAN single point with band energies, 2 runs (12 atoms, bands at 1 k-point): 6 s (32 k-points) and 6 s (45 k-points) on 4 vCPUs (AMD EPYC).", "HSE06 single point with band energies (12 atoms, 32 k-points, bands at 3 k-points): 20 s on 16 vCPUs (AMD EPYC).", "HSE06 single point, 3 runs (cell with vacuum): from 20 s (36 atoms, 4 k-points) to 3.3 min (96 atoms, 4 k-points) on 16 vCPUs (AMD EPYC), summing to 4.9 min.", "Together these used 14 vCPU-hours.", "These runs were for 4 cuts of its faces together."]}}